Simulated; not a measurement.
{"formula": "BaCa2In6O12", "space_group": "P-6", "property": "dielectric response", "method": {"name": "r²SCAN perturbation theory, at 0 K", "program": "dft", "known_error": "In our tests against measurements, in r²SCAN, electronic permittivities of main-group and closed-shell compounds were typically 4% too high (65 crystals), and static ones under 20 were 4% off (85, mostly measured at room temperature)."}, "notes": ["The indices and the reflectance, at normal incidence, hold well below the gap and above the vibrations, and the polarisability is by Clausius and Mossotti's relation. A single permittivity is a mean over directions, and the single index and the reflectance follow from the mean electronic permittivity. The principal indices are listed lowest first, and the birefringence is their spread.", "Tensors have x along a and y in the plane of a and b, and a Born tensor is that of the atom at its site's listed position, with a row for each direction of the field. An element's sites are numbered in the structure's order.", "The listed frequencies are harmonic, at Γ and transverse, with each degenerate set given once. Stability away from Γ wasn't calculated.", "The static permittivity is for a cell that keeps its shape, so it leaves out any part from a piezoelectric strain.", "The remaining notes are on the crystal's structure and ground state.", "The gap in r²SCAN is typically 20 to 30% too narrow, by our tests."], "structure": {"cell": {"a": 9.907, "c": 3.249}, "sites": [["Ba", "1a", 0, 0, 0], ["Ca", "1c", "1/3", "2/3", 0], ["Ca", "1f", "2/3", "1/3", 0.5], ["In", "3j", 0.005, 0.3531, 0], ["In", "3k", 0.3525, 0.3482, 0.5], ["O", "3j", 0.1126, 0.8019, 0], ["O", "3j", 0.5316, 0.3975, 0], ["O", "3k", 0.1304, 0.5285, 0.5], ["O", "3k", 0.2859, 0.1017, 0.5]], "relaxed_in": "r²SCAN", "starting_structure": "a calculated one from the Materials Project"}, "values": {"static_permittivity": 15.9, "electronic_permittivity": 4.23, "ionic_permittivity": 11.6, "refractive_index": 2.06, "principal_refractive_indices": [2.048, 2.048, 2.075], "birefringence": 0.028, "reflectance_below_the_gap": 0.12, "electronic_polarisability_Å3_per_formula_unit": 34.2, "static_permittivity_tensor": [[16.3, 0, 0], [0, 16.3, 0], [0, 0, 15.0]], "electronic_permittivity_tensor": [[4.19, 0, 0], [0, 4.19, 0], [0, 0, 4.31]], "born_charges_e": [{"site": "Ba", "mean": 2.76, "tensor": [[3.11, 0.1, 0], [-0.1, 3.11, 0], [0, 0, 2.07]]}, {"site": "Ca1", "mean": 2.51, "tensor": [[2.46, -0.02, 0], [0.02, 2.46, 0], [0, 0, 2.59]]}, {"site": "Ca2", "mean": 2.48, "tensor": [[2.38, 0.01, 0], [-0.01, 2.38, 0], [0, 0, 2.68]]}, {"site": "In1", "mean": 3.28, "tensor": [[3.16, -0.21, 0], [-0.22, 3.21, 0], [0, 0, 3.46]]}, {"site": "In2", "mean": 3.26, "tensor": [[2.97, 0.08, 0], [0.16, 3.34, 0], [0, 0, 3.47]]}, {"site": "O1", "mean": -2.29, "tensor": [[-2.12, -0.2, 0], [-0.21, -2.59, 0], [0, 0, -2.17]]}, {"site": "O2", "mean": -2.27, "tensor": [[-2.2, -0.03, 0], [-0.04, -2.15, 0], [0, 0, -2.45]]}, {"site": "O3", "mean": -2.24, "tensor": [[-2.1, 0.01, 0], [0, -2.21, 0], [0, 0, -2.42]]}, {"site": "O4", "mean": -2.32, "tensor": [[-2.26, 0.29, 0], [0.32, -2.36, 0], [0, 0, -2.34]]}], "infrared_active_frequencies_cm-1": [47, 81, 116, 126, 135, 146, 150, 186, 220, 251, 277, 282, 302, 340, 351, 364, 383, 439, 446, 492, 550, 612], "permittivity_that_each_adds": [0.66, 0.45, 0.0, 0.54, 2.19, 0.01, 0.02, 0.19, 0.06, 0.88, 0.57, 0.95, 1.93, 0.2, 1.68, 0.65, 0.03, 0.09, 0.52, 0.01, 0.02, 0.01], "other_optical_frequencies_cm-1": [91, 99, 105, 109, 191, 203, 228, 284, 340, 360, 374, 382, 396, 432, 465, 518, 531, 595], "highest_polar_longitudinal_frequency_cm-1": 618}, "ground_state": {"method": "r²SCAN", "program": "dft", "energy_above_hull_meV_per_atom": 0, "magnetic_order": "none"}, "notes_on_the_results": {"notes": ["Of the 11.6 that the ions add to the mean permittivity, 2.19 comes from the vibration at 135 cm⁻¹ (kinetic energy 38% Ba, 28% In and 25% O), 1.93 from that at 302 cm⁻¹ (82% O and 14% Ca) and 1.68 from that at 351 cm⁻¹ (88% O and 10% In). The lowest vibration that adds 0.1 or more is at 47 cm⁻¹ (87% Ba), and adds 0.66. The polar vibrations' mean frequency, weighted by what each adds and taken over inverse squares, is 138 cm⁻¹.", "The lowest optical vibration's kinetic energy is 87% Ba, and the highest one's 94% O.", "The remaining notes are on the crystal's structure and ground state.", "The crystal's relaxation began in space group P3 with 21 atoms in the primitive cell, and ended within 0.03 Å of the higher symmetry of space group P-6."]}, "run_times": {"this_property": ["r²SCAN DFPT Γ-point phonons, permittivity and Born charges with their ground state (21 atoms, 81 k-points, further k-points of its own for the field's response): 73 s on 16 vCPUs (AMD EPYC)."]}}